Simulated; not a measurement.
{"fragment": "Si2H6", "formula": "Si2H6", "covered_by": "F*, 12 in the cell, or 11.6 a nm²", "face": "Ir(111)", "about": "Part of a network of reactions for the thermal atomic layer deposition of Ir on itself. The slab was cut from the crystal at rev-vdW-DF2's lattice (a = 3.859 Å), and is 11.1 Å thick, with its lowest 67% of atoms held. In rev-vdW-DF2's tests of this slab with Cl, CO and an adatom, a finer k-mesh than the energies' moved an energy of adsorption by up to 0.02 eV (1.0%), a wider cell (where the site was the same) by 0.05 eV (2.3%), and more held layers by 0.06 eV (2.9%), where the percentages are of those energies' mean size.", "method": "Plane-wave PAW DFT in our DFT code. rev-vdW-DF2 made the structures and vibrations, from starts that learned potentials proposed, and r²SCAN+rVV10, optB88-vdW and RPBE are single points on those structures. optB88-vdW is close kin to rev-vdW-DF2, so their agreement shows little. RPBE has no dispersion, so it binds large fragments too weakly, to the slab and to each other. A star marks what is adsorbed. Energies are electronic, with no zero-point energy unless they say so. PET-MAD ran with D3 dispersion. The slab is Ir96, with its lowest 64 atoms held, in a cell of 1.03 nm² by 27.5 Å, with a dipole correction. Its k-mesh is 2×2 shifted for structures and 3×3 shifted for energies, which are extrapolated from a Gaussian smearing of 0.2 eV. Each energy had a search for lower electronic states. rev-vdW-DF2's also tested for a magnet, and the other methods have spin only where it found one. In a bond or a structure the slab's atoms are marked (s) and the layer's (l), and z is from the slab's highest atom under the layer alone. Atoms count as bonded within 1.22 times the sum of their covalent radii plus 0.1 Å, and hollows of different stacking aren't told apart. Wavenumbers are with the slab held still, so by the reduced mass the stretch of a bond to one of its atoms is too low, by up to about half where that atom is much the lighter. The layer is held still too, so the stretch of a heavy atom's bond to one of its light atoms can be several times too low. The layer's copies are spectators, and whatever the equation names is added to them. Every structure has that same count, which stay whole on the slab but are arranged anew, and its energy is taken against the layer alone, as its own search arranged it, which needn't be the lowest way. What is added can squeeze the spectators into the rest of a small cell, which can cost more than on a wide face at this coverage. Only a metal atom that is added, bare or in a complex, may bond to spectators, and not if one of its ligands is their like. Any other bond to one counts as another species, and so as another step. Whether such a layer would form, or last at a process's temperature, isn't tested here.", "the_layer_alone_in_rev-vdW-DF2": {"copies_by_their_bonds": {"F to 1 Ir": 12}}, "known_errors": ["Against 9 binding energies of H, O and small molecules on Ru, Rh and Ir, derived from measurements, the mean absolute error was 0.33 eV (29% of the mean size) in rev-vdW-DF2, 0.49 (43%) in r²SCAN+rVV10, 0.33 (29%) in optB88-vdW and 0.29 (25%) in RPBE. In rev-vdW-DF2, all of them were too strong. RPBE's error is mostly that of NH₃ and two alkanes, which it binds too weakly or not at all. In rev-vdW-DF2, 7 differences between them of over 0.2 eV (0.61 on average) were 25% off, and 100% had the right sign. So rev-vdW-DF2 missed our pass mark (0.2 eV and 25%, with differences under 50% off and 85% right in sign). Trends between faces are barely tested. No measured case had a halogen, a precursor or a large ligand, or was on Mo or a compound.", "That check is of clean faces. Among spectators only two values were checked, water's binding among O on Ru and CO's barrier to burning among O on Rh (with 0.44 of a layer, against the measured 0.5), and the mean absolute error was 0.18 eV (20% of the mean size) in rev-vdW-DF2, 0.33 (37%) in r²SCAN+rVV10, 0.18 (21%) in optB88-vdW and 0.27 (30%) in RPBE. These are too few for a pass.", "A lower arrangement may exist. A fragment that is no step's reactant has seldom had such a start.", "Of 161 random states and tops on covered faces, a search twice as long from another seed found one lower by over 0.1 eV for 29 (18%), by 1.12 eV at most, and only a higher one for 25. It found one for 1 of the 2 that had none.", "In 14 random cases with no spin in the narrower cells, VASP's r²SCAN+rVV10 gave the saddles' heights over their two ends within 0.008 eV of this program's on average (1.0% of their mean size), and 0.04 eV at worst."], "search": "The learned potential PET-MAD relaxed 56 starts, and then 32 changes to the lowest. The starts brought the free molecule down onto the layer or into a hole in it, so a lower form may lie behind a barrier. Some were set aside, as it broke up (21 starts); it bonded to a spectator (7 starts); a spectator rose out of contact with the slab (3 starts). Another learned potential relaxed the lowest again. DFT relaxed 3 of the proposed structures.", "reaction": "Si2H6(g) → Si2H6*", "its_energy_eV": {"covered": {"rev-vdW-DF2": -3.58, "r²SCAN+rVV10": -4.22, "optB88-vdW": -3.4, "RPBE": -1.88, "range": "2.34 eV, 72% of their mean size (0.82 eV without RPBE)", "signs": "agree"}}, "entrance": "PET-MAD pressed the molecule through the layer onto the slab and lifted it off in several ways, and DFT relaxed only the highest point of the lowest one or two, with the height of its centre held and springs that keep its bonds from stretching far, which can raise it. A point whose layer then moved by over 0.8 Å is passed over, so the easiest way in may be lower. It lay 3.1 Å from the slab, and at -0.44 eV against the free molecule in rev-vdW-DF2. So no clear barrier over the gas was seen, but the potential may hide one further in.", "in_rev-vdW-DF2": {"bonded": "Si to 2 Ir (×2); H to 1 Ir (×2)", "bonds_to_the_slab_Å": {"Si1–Ir(s)": [2.42, 2.47], "H2–Ir(s)": [1.64], "Si5–Ir(s)": [2.42, 2.48], "H6–Ir(s)": [1.64]}, "own_bonds_Å": {"Si1–H2": 1.82, "Si1–H3": 1.48, "Si1–H4": 1.49, "Si1–Si5": 2.73, "Si5–H6": 1.82, "Si5–H7": 1.48, "Si5–H8": 1.49}, "bader_charge_e": 1.77, "bader_charges_e": {"Si1": 2.14, "H2": -0.12, "H3": -0.54, "H4": -0.59, "Si5": 2.14, "H6": -0.13, "H7": -0.54, "H8": -0.59}, "work_function_eV": {"the_layer_alone": 8.29, "with_it": 7.22}, "wavenumbers_cm-1": "91 156 174 260 272 306 330 422 453 469 520 560 616 795 908 913 917 939 1897 1913 2148 2174 2196 2205", "to_the_nearest_spectators_Å": ["H2–F(l) 2.14", "H6–F(l) 2.15", "H6–F(l) 2.26"], "structure_Å": "Si1 0.00 0.00 2.20; H2 1.68 -0.35 1.57; H3 -0.12 -1.01 3.27; H4 0.42 1.31 2.77; Si5 -2.37 1.36 2.20; H6 -3.55 2.59 1.57; H7 -3.19 0.76 3.27; H8 -1.44 2.36 2.78; Ir(s) -1.61 -0.07 0.32; Ir(s) 1.10 -0.16 0.05; Ir(s) -3.04 2.23 0.05; F(l) 3.78 -0.15 1.88; F(l) -4.38 4.55 1.89; F(l) -5.75 2.21 1.89"}, "notes": ["On the clean face it relaxed to SiH2* + SiH* + 3 H*."], "doubts": ["Some of these results are doubtful; see the notes after them."], "notes_on_the_results": {"doubts": ["Si2H6* has a pose 0.13 eV lower in rev-vdW-DF2 that counts as broken, though its Si–H distance is only 1.94 Å, so its energy depends on where a bond is taken to end.", "In rev-vdW-DF2 2 of 3 starts of Si2H6* didn't stay as they were. The lowest of those became SiH3SiH* + 2 H*, 0.13 eV below the given state, which may be short-lived.", "On PET-MAD 31 of 56 starts of Si2H6* broke up, so it may split where it reaches the slab, as most of those starts put it in a ready hole in the layer. Its state is only the lowest that stayed whole."]}, "run_times": ["a search for a fragment's layers with the learned potential PET-MAD (118 atoms): 2,085 s on 16 vCPUs (AMD EPYC).", "anneals by molecular dynamics, and relaxations with a learned potential, and not DFT (108 atoms): 127 s on one shared H100.", "relaxations with a learned potential, and not DFT, 2 runs (108 to 116 atoms): 1 to 3 s each on one shared H100.", "rev-vdW-DF2 relaxation of a slab in our DFT code, 8 runs (108 to 116 atoms): 71 to 156 s each on 16 vCPUs (AMD EPYC).", "rev-vdW-DF2 single point on a slab in our DFT code, with a search for lower electronic states, 6 runs (108 to 116 atoms): 63 to 1,477 s each on 16 vCPUs (AMD EPYC, Intel Xeon).", "a search for a fragment's poses with the learned potential PET-MAD (104 atoms): 441 s on 16 vCPUs (AMD EPYC).", "a search for a fragment's poses among spectators with the learned potential PET-MAD (116 atoms): 1,171 s on 16 vCPUs (Intel Xeon).", "r²SCAN+rVV10 single point on a slab in our DFT code, with a search for lower electronic states, 4 runs (108 to 116 atoms): 290 to 402 s each on 16 vCPUs (AMD EPYC, Intel Xeon).", "optB88-vdW single point on a slab in our DFT code, with a search for lower electronic states, 4 runs (108 to 116 atoms): 67 to 152 s each on 16 vCPUs (AMD EPYC, Intel Xeon).", "RPBE single point on a slab in our DFT code, with a search for lower electronic states, 4 runs (108 to 116 atoms): 52 to 189 s each on 16 vCPUs (AMD EPYC, Intel Xeon).", "rev-vdW-DF2 force constants of an adsorbate by finite differences in our DFT code, 2 runs (116 atoms): 949 to 1,741 s each on 16 vCPUs (Intel Xeon).", "rev-vdW-DF2 relaxation with a molecule's height held in our DFT code, with the learned potential PET-MAD choosing the steps, 2 runs (116 atoms): 502 to 556 s each on 16 vCPUs (AMD EPYC, Intel Xeon)."]}